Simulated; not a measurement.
{"formula": "Sc3CBi", "space_group": "Pm-3m", "property": "orbital make-up of the electronic states", "method": {"name": "r²SCAN, with Löwdin's projections of the states", "program": "our DFT code", "known_error": "In our tests on 61 crystals, our DFT code and VASP agreed within 0.05 eV on a centre and 1 point on a share nine times in ten, but another choice of orbitals often changes a share by 10 to 60% of itself, and typically moves a centre by 0.1 eV, or by 0.3 for an early metal's d and 0.7 for a metal's p."}, "notes": ["Our DFT code projects the states on free atoms' orbitals, made orthogonal by Löwdin's method, and our own script averages over energy, so counts and shares are approximate.", "A shell's centre is the mean energy of the middle 80% of its filled states, over all its element's atoms, and its marks are the means around their 10% and 90% points. Its count includes its share of the bonds, so a formally empty shell has one too.", "Energies are from the Fermi level, and states are counted down to −17 eV. A shell may have gaps between its marks, so its centre is a mean and needn't be a level. Weight in a distant band can pull a mark far out, and the centre too.", "Densities of states are of both spins, and are converged to about 5%, except beside narrow peaks and in dips. Those at the Fermi level are averaged over about 0.1 eV, so beside a steep edge they take in its tail.", "The rest of the states lies in shells that aren't named, such as most elements' outer s, or in no orbital, as between the atoms. Most metals' empty p shells aren't projected on, so their neighbours' counts and shares take in part of that weight.", "The d shell of Sc is wide enough to take in part of the neighbours' states, so its weight in the filled states and at the Fermi level can be too high.", "These states are calculated without spin–orbit coupling, which would split Bi 6p."], "values": {"filled_shells": {"Sc 3d": {"electrons_per_atom": 1.9, "centre_eV": -2.52, "lower_mark_eV": null, "upper_mark_eV": -0.2}, "C 2p": {"electrons_per_atom": 3.5, "centre_eV": -3.13, "lower_mark_eV": -4.8, "upper_mark_eV": -2.2}, "Bi 6s": {"electrons_per_atom": 1.6, "centre_eV": -12.21, "lower_mark_eV": -12.6, "upper_mark_eV": -11.2}, "Bi 6p": {"electrons_per_atom": 3.9, "centre_eV": -3.91, "lower_mark_eV": -5.2, "upper_mark_eV": -2.8}}, "states_at_the_fermi_level_per_eV_per_atom": 0.63, "mean_states_per_eV_per_atom_in_ranges_from_the_fermi_level": {"−1.5 to 0 eV": 0.27, "−0.3 to 0 eV": 0.61, "0 to 0.3 eV": 0.67, "0 to 1.5 eV": 1.1}, "shares_at_the_fermi_level_percent": {"Sc 3d": 87, "C 2p": 3, "Bi 6p": 2, "Bi 6s": 1, "the rest": 7}, "states_at_the_fermi_level_per_eV_per_atom_of_its_element": {"Sc 3d": 0.91, "C 2p": 0.084, "Bi 6s": 0.027, "Bi 6p": 0.075}}, "structure": {"cell": {"a": 4.56}, "sites": [["Sc", "3c", 0, 0.5, 0.5], ["C", "1b", 0.5, 0.5, 0.5], ["Bi", "1a", 0, 0, 0]], "relaxed_in": "r²SCAN", "starting_structure": "a calculated one, made by putting other elements into a structure from the Materials Project or the Crystallography Open Database and relaxing it with the learned potential PET-OMat"}, "ground_state": {"method": "r²SCAN", "program": "our DFT code", "energy_above_hull_meV_per_atom": 0, "magnetic_order": "none"}, "notes_on_the_results": {"notes": ["Part of Sc 3d lies far down, among the s bands, which pull its lower mark down to −7.1 eV, so that isn't given as a value.", "Within 1.5 eV of the Fermi level the density of states, per eV and atom and averaged over about 0.1 eV, is highest (2.27) at +0.90 eV. It stays above half of that from +0.58 to +1.08 eV. Within 1.5 eV of the Fermi level it is lowest (0.035) at −1.35 eV."]}, "run_times": {"this_property": ["Our DFT code, r²SCAN single point with density of states (5 atoms, 8×8×8 k-mesh, 15×15×15 k-mesh for the density of states): 12 s on 4 vCPUs (AMD EPYC)."]}}